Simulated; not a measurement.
{"conductor": "NiSi (MnP type)", "space_group": "Pnma (62)", "shape": "a free-standing (010) film", "atoms_in_the_bare_cut's_repeat": "Ni8Si8", "cover_on_the_upper_face": "H", "nominal_thickness_nm_at_r²SCAN's_lattice": 0.67, "series": ["The (010) films of NiSi (MnP type), with H on the upper face", "Covers on the 0.67 nm (010) film of NiSi (MnP type)"], "about": "The ballistic conductance counts the channels that are open along the current, with the atoms at rest. It's the most that this perfect periodic structure could pass, with ideal contacts, and isn't a resistivity: a real line conducts far less once it's longer than a mean free path, and roughness can scatter its surface's states most.", "method": "Plane-wave PAW DFT in VASP, in r²SCAN, PBEsol and RPBE, at 450 eV, with the datasets H, Si and Ni, about 13 Å of vacuum and no dipole correction. The structure is r²SCAN's, and in PBEsol and RPBE it's scaled evenly to that method's own bulk volume, without being relaxed again. The self-consistent run, which gives the work function, has a Gaussian smearing of 0.06 eV, and k-points that span 60 Å or more. In its fixed potential we took the bands and their slopes at 162 k-points in r²SCAN. Our own script then continued each level linearly across its cell of that mesh, found the chemical potential at 300 K, and averaged the number of open channels over the electrons' energies. The bulk's values are calculated likewise, along the same direction. The nominal thickness is that of a layer that holds the conductor's atoms at the bulk's mean volume for an atom. The adsorption energy is over the bare film and half of a molecule of H2, at 0 K and with no zero-point energy, so a negative one binds. 1 fΩ m² is 10⁻¹⁵ Ω m², and one quantum is 77.5 µS.", "structure_found_by": "It's a flat cut through the crystal. It keeps r²SCAN's bulk lattice along its plane, in the shortest repeat. PBEsol relaxed all its atoms, both as cut and from a shaken start with no symmetry. The shaken one ended no lower, to within 6 meV, so r²SCAN then relaxed the other. Longer repeats and other packings weren't searched, so it needn't be the lowest form, and a real film might reconstruct or break up. One H atom in each repeat was then set on the upper face at 6 places in turn, and the whole film was shaken and relaxed in PBEsol. Those ended up to 0.54 eV apart, and r²SCAN relaxed the lowest, in any symmetry that it nearly had and that cost it no energy. It did the same for the next that was over 0.02 eV higher, and this is the lower of the two. Other coverages, other orders and starts beneath the face weren't tried. The cover has one atom in each repeat of the bare film, or 3.5 per nm². It's perfectly ordered, so it changes the bands but scatters nothing. Its atoms lie 5.1 Å apart, in rows that are 5.6 Å apart and run at 0° to [100] and 90° to [001]. r²SCAN's relaxation has 0.1 eV of smearing, and k-points that span 40 Å or more. With those it also tried a start with parallel moments and one with mixed signs. No moment of 0.1 μB stayed that lowers the cell by 3 meV, so the final runs start with no spin.", "tests": "Our sums gave free electrons' exact conductance within 1% in one, two and three dimensions, but they can miscount at a node or a small gap, usually upwards, unless the mesh there is very fine. Several metals' bulk conductances are within about 1% of those that a second code, our DFT code, gave by another method, and CoSi's and CuAl2's within 3%. A finer mesh moved most tested bulks' by at most about 1%. In seven films, of Cu, Ru, Mo, NiAl, MoP, CoSi and NbAs, a cutoff of 600 eV, 5 Å more vacuum, denser k-points or a finer mesh for the bands moved r²SCAN's conductance by at most 1.1%, its excess energy by 0.4% and its work function by 0.03 eV (0.7%). ", "lab_check": "The conductance hasn't been checked against measurements. The work functions missed our check, on 24 clean faces of ten elements, in films of 1.5 nm or more, against Derry, Kern and Worth's recommended values (as arXiv:1902.07811 quotes them). On average r²SCAN's were 0.28 eV (5.9%) off, PBEsol's 0.20 eV (4.2%) and RPBE's 0.41 eV (8.7%), mostly too low, where our mark was 5%. Their changes between faces were 38 to 43% off, against a mark of 35%, though about 89% had the right sign.", "results": {"r²SCAN": {"ballistic_conductance_along": {"[100]": {"in_quanta_of_2e2_over_h_per_nm_of_width": 4.21, "per_area_of_the_cross_section_per_fOhm_m2": 0.489, "the_bulk's_per_fOhm_m2": 0.647, "over_the_bulk's": 0.756, "over_the_bare_film's": 0.717, "quanta_with_the_chemical_potential_shifted_by_eV": {"-0.2": 3.26, "-0.1": 3.79, "+0.1": 4.1, "+0.2": 5.01}, "conductivity_over_the_bulk's_if_all_states_had_one_lifetime": 0.467}, "[001]": {"in_quanta_of_2e2_over_h_per_nm_of_width": 2.98, "per_area_of_the_cross_section_per_fOhm_m2": 0.346, "the_bulk's_per_fOhm_m2": 0.502, "over_the_bulk's": 0.689, "over_the_bare_film's": 0.708, "quanta_with_the_chemical_potential_shifted_by_eV": {"-0.2": 2.73, "-0.1": 2.76, "+0.1": 2.54, "+0.2": 3.61}, "conductivity_over_the_bulk's_if_all_states_had_one_lifetime": 0.373}}, "density_of_states_at_the_chemical_potential_per_eV_and_atom_of_the_conductor": 0.325, "the_bulk's_density_of_states": 0.248, "mean_of_the_two_faces'_work_functions_eV": 4.8, "adsorption_energy_eV_per_atom": -0.51}, "PBEsol": {"lengths_scaled_by": 0.9976, "ballistic_conductance_along": {"[100]": {"in_quanta_of_2e2_over_h_per_nm_of_width": 4.32, "per_area_of_the_cross_section_per_fOhm_m2": 0.502, "the_bulk's_per_fOhm_m2": 0.654, "over_the_bulk's": 0.768, "over_the_bare_film's": 0.729, "quanta_with_the_chemical_potential_shifted_by_eV": {"-0.2": 3.4, "-0.1": 3.84, "+0.1": 4.13, "+0.2": 5.04}, "conductivity_over_the_bulk's_if_all_states_had_one_lifetime": 0.477}, "[001]": {"in_quanta_of_2e2_over_h_per_nm_of_width": 2.97, "per_area_of_the_cross_section_per_fOhm_m2": 0.346, "the_bulk's_per_fOhm_m2": 0.511, "over_the_bulk's": 0.677, "over_the_bare_film's": 0.712, "quanta_with_the_chemical_potential_shifted_by_eV": {"-0.2": 3.14, "-0.1": 2.79, "+0.1": 2.55, "+0.2": 3.62}, "conductivity_over_the_bulk's_if_all_states_had_one_lifetime": 0.36}}, "density_of_states_at_the_chemical_potential_per_eV_and_atom_of_the_conductor": 0.338, "the_bulk's_density_of_states": 0.258, "mean_of_the_two_faces'_work_functions_eV": 4.81, "adsorption_energy_eV_per_atom": -0.46}, "RPBE": {"lengths_scaled_by": 1.0158, "ballistic_conductance_along": {"[100]": {"in_quanta_of_2e2_over_h_per_nm_of_width": 4.37, "per_area_of_the_cross_section_per_fOhm_m2": 0.5, "the_bulk's_per_fOhm_m2": 0.637, "over_the_bulk's": 0.784, "over_the_bare_film's": 0.766, "quanta_with_the_chemical_potential_shifted_by_eV": {"-0.2": 3.6, "-0.1": 3.85, "+0.1": 4.23, "+0.2": 4.94}, "conductivity_over_the_bulk's_if_all_states_had_one_lifetime": 0.465}, "[001]": {"in_quanta_of_2e2_over_h_per_nm_of_width": 2.81, "per_area_of_the_cross_section_per_fOhm_m2": 0.322, "the_bulk's_per_fOhm_m2": 0.49, "over_the_bulk's": 0.657, "over_the_bare_film's": 0.705, "quanta_with_the_chemical_potential_shifted_by_eV": {"-0.2": 3.34, "-0.1": 2.82, "+0.1": 2.56, "+0.2": 3.61}, "conductivity_over_the_bulk's_if_all_states_had_one_lifetime": 0.324}}, "density_of_states_at_the_chemical_potential_per_eV_and_atom_of_the_conductor": 0.374, "the_bulk's_density_of_states": 0.276, "mean_of_the_two_faces'_work_functions_eV": 4.63, "adsorption_energy_eV_per_atom": -0.35}}, "agreement_on_the_conductance_per_area": {"[100]": {"range_across_methods_as_percent_of_their_mean": 3, "it_is": "below the bulk's in every method"}, "[001]": {"range_across_methods_as_percent_of_their_mean": 7, "it_is": "below the bulk's in every method"}}, "inside_the_film": {"about": "In r²SCAN. The shares of the conductance along [100] weigh each state by its projections on the atoms' spheres, which favour d orbitals.", "layers": 4, "spacings_of_the_top_layers_in_the_bulk_and_here_A": [[1.669, 1.524], [1.669, 1.662], [1.669, 1.574]], "the_cover": {"atoms_per_nm2": 3.5, "height_over_the_conductor's_highest_atom_A": 1.35, "bonds_within_1.25_times_its_shortest_A": {"Si": [1.5]}, "percent_of_the_conductance": 0.2}, "percent_of_the_conductance_by_layer_from_the_top": [["Ni2Si2", 24.1], ["Ni2Si2", 21.9], ["Ni2Si2", 23.4], ["Ni2Si2", 30.3]]}, "structure_in_r²SCAN": {"repeat_A": [[5.1166, 0.0, 0.0], [0.0, 5.5713, 0.0]], "currents'_directions": {"[100]": [1.0, 0.0, 0.0], "[001]": [0.0, -1.0, 0.0]}, "atoms_A": [["Si", 4.166, 0.397, 7.483], ["Si", 1.633, -3.175, 7.538], ["Ni", 4.985, -1.746, 7.575], ["Ni", 2.455, -1.076, 7.575], ["Si", 3.438, -2.323, 9.143], ["Si", 0.881, -0.474, 9.091], ["Ni", 2.55, 1.042, 9.121], ["Ni", -0.015, -3.869, 9.113], ["Si", 4.165, 0.379, 10.763], ["Si", 1.578, -3.219, 10.737], ["Ni", 5.029, -1.726, 10.78], ["Ni", 2.433, -1.066, 10.836], ["Si", 3.422, -2.445, 12.311], ["Si", 0.86, -0.41, 12.481], ["Ni", 2.587, 1.058, 12.216], ["Ni", 0.029, -3.87, 12.204], ["H", 0.664, 4.538, 13.826]]}, "run_times": ["r²SCAN relaxation of a bulk crystal, in VASP, 2 runs (8 atoms): 88 to 351 s each on 16 vCPUs (AMD EPYC).", "r²SCAN bands of a bulk crystal, in VASP (8 atoms): 718 s on 32 vCPUs (AMD EPYC).", "PBEsol relaxation of a bulk crystal, in VASP, which ended unfinished (8 atoms): 273 s on 16 vCPUs (AMD EPYC).", "PBEsol relaxation of a bulk crystal, in VASP (8 atoms): 122 s on 16 vCPUs (AMD EPYC).", "PBEsol bands of a bulk crystal, in VASP (8 atoms): 364 s on 32 vCPUs (AMD EPYC).", "RPBE relaxation of a bulk crystal, in VASP, which ended unfinished (8 atoms): 314 s on 16 vCPUs (AMD EPYC).", "RPBE relaxation of a bulk crystal, in VASP (8 atoms): 87 s on 16 vCPUs (AMD EPYC).", "RPBE bands of a bulk crystal, in VASP (8 atoms): 421 s on 32 vCPUs (AMD EPYC).", "PBEsol relaxation of a film, in VASP, 10 runs (16 to 17 atoms): 140 to 1,876 s each on 16 vCPUs (AMD EPYC, Intel Xeon).", "r²SCAN relaxation of a film, in VASP, 3 runs (16 to 17 atoms): 623 to 1,365 s each on 16 vCPUs (AMD EPYC, Intel Xeon).", "r²SCAN single point of a film, in VASP, 7 runs (16 to 17 atoms): 392 to 1,165 s each on 16 vCPUs (AMD EPYC, Intel Xeon).", "r²SCAN bands of a film, in VASP, 2 runs (16 to 17 atoms): 1,113 to 2,485 s each on 16 vCPUs (AMD EPYC, Intel Xeon).", "r²SCAN single point of a bulk crystal, in VASP (8 atoms): 231 s on 16 vCPUs (AMD EPYC).", "PBEsol bands of a film, in VASP, 2 runs (16 to 17 atoms): 551 to 1,176 s each on 16 vCPUs (AMD EPYC, Intel Xeon).", "PBEsol single point of a bulk crystal, in VASP (8 atoms): 307 s on 16 vCPUs (AMD EPYC).", "RPBE bands of a film, in VASP, 2 runs (16 to 17 atoms): 478 to 1,175 s each on 16 vCPUs (AMD EPYC).", "RPBE single point of a bulk crystal, in VASP (8 atoms): 152 s on 16 vCPUs (AMD EPYC).", "r²SCAN relaxation of a molecule, in VASP, 2 runs (2 atoms): 26 to 31 s each on 16 vCPUs (AMD EPYC).", "r²SCAN single point of a molecule, in VASP (2 atoms): 12 s on 16 vCPUs (AMD EPYC).", "PBEsol single point of a film, in VASP (16 atoms): 180 s on 16 vCPUs (AMD EPYC).", "PBEsol relaxation of a molecule, in VASP, 2 runs (2 atoms): 6 to 11 s each on 16 vCPUs (AMD EPYC, Intel Xeon).", "PBEsol single point of a molecule, in VASP (2 atoms): 7 s on 16 vCPUs (AMD EPYC).", "RPBE single point of a film, in VASP (16 atoms): 179 s on 16 vCPUs (Intel Xeon).", "RPBE relaxation of a molecule, in VASP, 2 runs (2 atoms): 6 to 25 s each on 16 vCPUs (AMD EPYC).", "RPBE single point of a molecule, in VASP (2 atoms): 8 s on 16 vCPUs (AMD EPYC)."]}